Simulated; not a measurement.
{"formula": "Mn3Fe5O12", "space_group": "P1", "property": "magnetic ground state among collinear orders", "method": {"name": "r²SCAN+U (U = 1.7 eV on Mn and 2.5 eV on Fe)", "program": "dft", "known_error": "On oxides and halides with a U in our tests, it told rightly whether a magnet has a net moment or is an antiferromagnet in 158 of 184, missed measured ordered moments by 0.3 μB on average, and gave an order to 10 of 11 that really have none. Its competing phases and elements may have used any of our builds. Put on one zero, their energies agreed within 0.13 meV per atom in nine of ten, but about one magnetic run in fifty ended in another state."}, "notes": ["The moments are spins alone, and a site's is that within a sphere whose radius is about 0.4 of its atom's shortest bond.", "A label such as Mn1 counts that element's sites, in the structure's order.", "In our tests on oxides, the gap in r²SCAN with a U missed measured ones by 0.5 eV on average, and was about as often too wide as too narrow."], "caution": "Some of these results are doubtful; see the notes after them.", "values": {"magnetic_order": "antiferromagnetic", "kind_of_order_is_decided_in_this_method": true, "net_moment_μB_per_formula_unit": 0.0, "site_moments_μB": {"Mn1": [3.27, -3.27], "Mn2": [3.33, -3.33], "Mn3": [3.31, -3.31], "Mn4": [3.37, -3.37], "Mn5": [3.36, -3.36], "Mn6": [3.34, -3.34], "Fe1": [3.91, -3.91], "Fe2": [3.9, -3.9], "Fe3": [3.92, -3.92], "Fe4": [3.92, -3.92], "Fe5": [3.89, -3.89], "Fe6": [3.89, -3.89], "Fe7": [3.95, -3.95], "Fe8": [3.93, -3.93], "Fe9": [3.93, -3.93], "Fe10": [3.93, -3.93], "O1": [0.18, -0.18], "O2": [0.12, -0.12], "O3": [0.07, -0.07], "O4": [0.03, -0.03], "O5": [0.26, -0.26], "O6": [0.16, -0.16], "O7": [0.11, -0.11], "O8": [0.15, -0.15], "O10": [0.14, -0.14], "O11": [0.13, -0.13], "O12": [0.08, -0.08], "O13": [0.11, -0.11], "O14": [0.06, -0.06], "O16": [0.07, -0.07], "O17": [0.17, -0.17], "O18": [0.1, -0.1], "O19": [0.29, -0.29], "O20": [0.13, -0.13], "O22": [0.15, -0.15], "O23": [0.09, -0.09], "O24": [0.1, -0.1]}, "list_of_orders": [{"order": "the ground state's order (spins opposed in none of the Fe3–Fe7 pairs at 3.01 Å, all of the Fe10–Mn2 pairs at 3.04 Å, all of the Fe9–Mn3 pairs at 3.05 Å, none of the Fe1–Fe7 pairs at 3.09 Å, none of the Fe1–Mn2 pairs at 3.09 Å, all of the Fe4–Mn1 pairs at 3.54 Å, all of the Fe9–Mn1 pairs at 3.54 Å and all of the Fe6–Fe7 pairs at 3.58 Å)", "energy_meV_per_magnetic_atom": -93}, {"order": "spins opposed in none of the Fe3–Fe7 pairs at 3.01 Å, none of the Fe10–Mn2 pairs at 3.04 Å, none of the Fe9–Mn3 pairs at 3.05 Å, all of the Fe1–Fe7 pairs at 3.09 Å, all of the Fe1–Mn2 pairs at 3.09 Å, all of the Fe4–Mn1 pairs at 3.54 Å, none of the Fe9–Mn1 pairs at 3.54 Å and all of the Fe6–Fe7 pairs at 3.58 Å", "energy_meV_per_magnetic_atom": -84}, {"order": "spins opposed in none of the Fe3–Fe7 pairs at 3.01 Å, all of the Fe10–Mn2 pairs at 3.04 Å, none of the Fe9–Mn3 pairs at 3.05 Å, none of the Fe1–Fe7 pairs at 3.09 Å, none of the Fe1–Mn2 pairs at 3.09 Å, all of the Fe4–Mn1 pairs at 3.54 Å, none of the Fe9–Mn1 pairs at 3.54 Å and none of the Fe6–Fe7 pairs at 3.58 Å", "energy_meV_per_magnetic_atom": -83}, {"order": "spins opposed in all of the Fe3–Fe7 pairs at 3.01 Å, all of the Fe10–Mn2 pairs at 3.04 Å, none of the Fe9–Mn3 pairs at 3.05 Å, none of the Fe1–Fe7 pairs at 3.09 Å, none of the Fe1–Mn2 pairs at 3.09 Å, all of the Fe4–Mn1 pairs at 3.54 Å, none of the Fe9–Mn1 pairs at 3.54 Å and all of the Fe6–Fe7 pairs at 3.58 Å", "energy_meV_per_magnetic_atom": -79}, {"order": "Fe opposed to Mn (spins opposed in none of the Fe3–Fe7 pairs at 3.01 Å, all of the Fe10–Mn2 pairs at 3.04 Å, all of the Fe9–Mn3 pairs at 3.05 Å, none of the Fe1–Fe7 pairs at 3.09 Å, all of the Fe1–Mn2 pairs at 3.09 Å, all of the Fe4–Mn1 pairs at 3.54 Å, all of the Fe9–Mn1 pairs at 3.54 Å and none of the Fe6–Fe7 pairs at 3.58 Å)", "energy_meV_per_magnetic_atom": -56}, {"order": "parallel spins", "energy_meV_per_magnetic_atom": 0}]}, "structure": {"cell": {"a": 8.108, "b": 8.145, "c": 8.259, "alpha": 110.26, "beta": 109.21, "gamma": 108.94}, "sites": [["Mn", "1a", 0, 0, 0], ["Mn", "1a", 0.0002, 0.4971, 0.4931], ["Mn", "1a", 0.5025, 0.4981, 0.997], ["Mn", "1a", 0.5261, 0.7516, 0.7763], ["Mn", "1a", 0.7229, 0.471, 0.753], ["Mn", "1a", 0.9742, 0.2495, 0.7187], ["Fe", "1a", 0.0364, 0.7499, 0.2883], ["Fe", "1a", 0.2127, 0.9612, 0.7466], ["Fe", "1a", 0.2527, 0.2108, 0.4619], ["Fe", "1a", 0.249, 0.714, 0.9655], ["Fe", "1a", 0.2825, 0.5286, 0.2414], ["Fe", "1a", 0.4633, 0.2469, 0.2094], ["Fe", "1a", 0.4982, 0.0027, 0.4961], ["Fe", "1a", 0.7487, 0.7828, 0.5303], ["Fe", "1a", 0.749, 0.2843, 0.0309], ["Fe", "1a", 0.7902, 0.0401, 0.2478], ["O", "1a", 0.0068, 0.048, 0.7643], ["O", "1a", -0.0096, 0.9516, 0.2358], ["O", "1a", 0.0386, 0.4932, 0.2466], ["O", "1a", 0.0557, 0.2883, 0.4978], ["O", "1a", 0.2126, 0.9507, 0.9963], ["O", "1a", 0.2329, 0.4487, 0.953], ["O", "1a", 0.225, 0.2709, 0.2304], ["O", "1a", 0.271, 1.0034, 0.5482], ["O", "1a", 0.2724, 0.7757, 0.225], ["O", "1a", 0.2661, 0.7249, 0.7178], ["O", "1a", 0.4642, 0.2032, 0.9538], ["O", "1a", 0.4622, 0.4452, 0.7303], ["O", "1a", 0.4907, 0.7589, 0.5386], ["O", "1a", 0.4931, 0.2149, 0.4364], ["O", "1a", 0.5375, 0.7884, 0.0341], ["O", "1a", 0.546, 0.538, 0.2659], ["O", "1a", 0.7188, 0.2338, 0.7703], ["O", "1a", 0.7344, 0.2729, 0.2789], ["O", "1a", 0.7363, 0.0007, 0.4591], ["O", "1a", 0.7707, 0.7255, 0.7665], ["O", "1a", 0.7642, 0.5518, 0.0597], ["O", "1a", 0.7882, 0.0503, 0.9968], ["O", "1a", 0.9513, 0.7163, 0.4915], ["O", "1a", 0.9617, 0.5021, 0.7445]], "relaxed_in": "r²SCAN+U (U = 1.7 eV on Mn and 2.5 eV on Fe)", "starting_structure": "a calculated one from the Materials Project"}, "ground_state": {"method": "r²SCAN+U", "program": "dft", "energy_above_hull_meV_per_atom": 35}, "notes_on_the_results": {"notes": ["By their coarse meshes of k-points, the list's energies can be several meV off.", "Spins are parallel out to 3.01 Å, and opposed in all of the Fe10–Mn2 pairs at 3.04 Å and in all of the Fe9–Mn3 pairs at 3.05 Å.", "This is the lowest state found from 71 collinear starts. The list's distances and energies, per Mn or Fe atom, are from rougher runs with fewer k-points, on one structure close to the final one. With the two compared states relaxed and with the full k-points, this state lies 85 meV per Mn or Fe atom below parallel spins. The list leaves out further states, from −80 up.", "The electrons with a U may settle in several states, and this is the lowest that a search found in this cell."]}}